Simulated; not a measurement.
{"formula": "BaSrPdO3", "space_group": "Imm2", "property": "infrared spectrum", "method": {"name": "r²SCAN, from the harmonic vibrations at Γ and the Born charges", "program": "dft", "known_error": "In our tests of r²SCAN on 200 measured infrared and Raman lines of 41 crystals, half of the frequencies were within 1.6% and nine in ten within 7%, soft ones worst, but no intensity was compared with a measurement."}, "notes": ["Only a few kinds of bond are examined in naming a mode's motion, so it may also stretch others.", "The lines are at their harmonic, transverse frequencies. Stability away from Γ wasn't calculated. Intensities are areas, averaged over directions and for a mole of the formula as it's written. A relative one has the largest as 100. Brackets give the direction of the field that is absorbed. Only the main shares of the kinetic energy are given."], "caution": "Some of these results are doubtful; see the notes after them.", "structure": {"cell": {"a": 3.7, "b": 4.05, "c": 13.061}, "sites": [["Ba", "2a", 0, 0, 0], ["Sr", "2a", 0, 0, 0.2926], ["Pd", "2a", 0, 0, 0.6457], ["O", "2a", 0, 0, 0.486], ["O", "2a", 0, 0, 0.8016], ["O", "2b", 0, 0.5, 0.6596]], "relaxed_in": "r²SCAN", "starting_structure": "a calculated one, made by putting other elements into a structure from the Materials Project or the Crystallography Open Database and relaxing it with the learned potential PET-OMat"}, "values": {"infrared_active_lines": 15, "strongest_line_cm-1": 555, "its_intensity_km_per_mol": 1172, "total_intensity_km_per_mol": 3959, "highest_polar_longitudinal_frequency_cm-1": 645, "lines": [{"frequency_cm-1": 53, "symmetry": "B1 (∥ a)", "relative_intensity": 5, "raman_active": true, "kinetic_energy": "Pd 38%, O 34%, Sr 26%"}, {"frequency_cm-1": 101, "symmetry": "B2 (∥ b)", "relative_intensity": 0, "raman_active": true, "kinetic_energy": "Sr 58%, Ba 41%"}, {"frequency_cm-1": 102, "symmetry": "B1 (∥ a)", "relative_intensity": 0, "raman_active": true, "kinetic_energy": "Ba 55%, Sr 32%"}, {"frequency_cm-1": 122, "symmetry": "B2 (∥ b)", "relative_intensity": 16, "raman_active": true, "kinetic_energy": "Pd 46%, Ba 20%, Sr 19%"}, {"frequency_cm-1": 162, "symmetry": "A1 (∥ c)", "relative_intensity": 13, "raman_active": true, "kinetic_energy": "Ba 53%, Pd 38%"}, {"frequency_cm-1": 169, "symmetry": "B1 (∥ a)", "relative_intensity": 0, "raman_active": true, "kinetic_energy": "O 83%"}, {"frequency_cm-1": 184, "symmetry": "A1 (∥ c)", "relative_intensity": 4, "raman_active": true, "kinetic_energy": "Sr 74%"}, {"frequency_cm-1": 203, "symmetry": "B1 (∥ a)", "relative_intensity": 15, "raman_active": true, "kinetic_energy": "O 75%, Sr 19%"}, {"frequency_cm-1": 252, "symmetry": "B1 (∥ a)", "relative_intensity": 35, "raman_active": true, "kinetic_energy": "O 88%"}, {"frequency_cm-1": 266, "symmetry": "B2 (∥ b)", "relative_intensity": 1, "raman_active": true, "kinetic_energy": "O 97%"}, {"frequency_cm-1": 319, "symmetry": "A1 (∥ c)", "relative_intensity": 16, "raman_active": true, "kinetic_energy": "O 92%"}, {"frequency_cm-1": 319, "symmetry": "B2 (∥ b)", "relative_intensity": 25, "raman_active": true, "kinetic_energy": "O 88%"}, {"frequency_cm-1": 429, "symmetry": "A1 (∥ c)", "relative_intensity": 95, "raman_active": true, "kinetic_energy": "O 86%", "motion": "stretches Pd–O"}, {"frequency_cm-1": 517, "symmetry": "A1 (∥ c)", "relative_intensity": 11, "raman_active": true, "kinetic_energy": "O 99%", "motion": "stretches Pd–O"}, {"frequency_cm-1": 555, "symmetry": "B2 (∥ b)", "relative_intensity": 100, "raman_active": true, "kinetic_energy": "O 87%", "motion": "stretches Pd–O"}]}, "ground_state": {"method": "r²SCAN", "program": "dft", "energy_above_hull_meV_per_atom": 15, "magnetic_order": "none"}, "notes_on_the_results": {"notes": ["By symmetry, the optical modes are 5A1 + 5B1 + 5B2, seen in both Raman and infrared spectra.", "The second strongest line, at 429 cm⁻¹, is 95% as strong as the strongest, so a small error could make them change places.", "The Born charges, as means over directions and each element's atoms, are 2.84 for Ba, 2.59 for Sr, 1.48 for Pd and −2.30 for O. A line's dipole needn't follow from the mean Born charges, since their principal values run from −0.67 to 2.82 for Pd and from −4.25 to −1.34 for O.", "The remaining notes are on the crystal's structure and ground state.", "In our tests on compounds of Rh, Ir, Pd, Pt or Au with oxygen or a halogen, so narrow a gap in r²SCAN was typically 45 to 65% narrower than HSE06's, which may itself be too wide."]}, "run_times": {"this_property": ["r²SCAN DFPT Γ-point phonons, permittivity and Born charges with their ground state (6 atoms, 240 k-points, further k-points of its own for the field's response): 41 s on 16 vCPUs (AMD EPYC)."]}}